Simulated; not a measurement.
{"formula": "Zn(NO3)2", "space_group": "R3", "property": "band gap", "method": {"name": "HSE06, without phonons or spin–orbit coupling, but for the values that name the coupling", "program": "dft", "known_error": "In our tests on 31 oxides and halides of Zn, Cd, Ga, In, Ge, Sn or Sb, HSE06's gap was nearly always narrower than the measured one, by 0.55 eV on average."}, "notes": ["HSE06's band edges were sought on its k-mesh, at points where the ground state's bands lie at or near their edges, and where its own levels pointed to a narrower gap. So a place that symmetry doesn't fix is usually taken from those bands, and is only rough.", "Coordinates of k are in the reciprocal axes of the conventional cell."], "caution": "The crystal's structure or ground state is in some doubt; see the notes after the results.", "values": {"band_gap_eV": 3.52, "gap_type": "indirect", "valence_top_at": "near k = (0.67, −0.35, 0.38)", "conduction_bottom_at": "Γ", "least_direct_gap_eV": 4.63, "least_direct_gap_at": "near k = (0, 0, 0.38)", "band_gap_with_spin_orbit_eV": 3.52}, "structure": {"cell": {"a": 4.59, "c": 15.607}, "sites": [["Zn", "3a", 0, 0, 0], ["N", "3a", 0, 0, 0.251], ["N", "3a", 0, 0, 0.4169], ["O", "9b", 0.0621, 0.6703, 0.9181], ["O", "9b", 0.0622, 0.3916, 0.083]], "relaxed_in": "r²SCAN+rVV10", "starting_structure": "a calculated one from the Alexandria database"}, "ground_state": {"method": "r²SCAN+rVV10", "program": "dft", "energy_above_hull_meV_per_atom": 67, "band_gap_eV": 2.07, "magnetic_order": "none"}, "notes_on_the_results": {"notes": ["Spin–orbit coupling doesn't change the gap in r²SCAN on this structure, and so is taken not to change HSE06's.", "The remaining notes are on the crystal's structure and ground state.", "The crystal lies 67 meV per atom above another structure of this formula, one built by analogy with a form of CoN₂O₆, in space group R-3."]}, "run_times": {"this_property": ["HSE06 single point with band energies (9 atoms, 100 k-points, bands at 5 k-points): 16 s on 16 vCPUs (AMD EPYC).", "r²SCAN single point, 2 runs (9 atoms): 5 s (100 k-points) and 7 s (448 k-points) on 4 vCPUs (Intel Xeon).", "r²SCAN single point with band energies, 2 runs (9 atoms, 100 k-points): 7 s (bands at 48 k-points) and 11 s (bands at 139 k-points) on 4 vCPUs (Intel Xeon).", "r²SCAN+SOC single point with band energies (9 atoms, 100 k-points, with a search for the band edges over many further k-points): 7 s on 16 vCPUs (AMD EPYC).", "Together these used 8.1 vCPU-minutes.", "Of these, the runs added for a study of the band edges with spin–orbit coupling (methods run: r²SCAN, r²SCAN+SOC) used 3.9 vCPU-minutes.", "A calculation may also rest on runs that weren't added for it."]}}